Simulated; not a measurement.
{"material": "amorphous Ni₅₁Ta₂₄Zr₁₄P₁₁", "family": "amorphous metals", "design": {"base": "Ni", "second": "Ta", "second_percent": 24, "third": "P", "third_percent": 11, "fourth": "Zr", "fourth_percent": 14}, "nominal_atomic_percent": {"Ni": 51.0, "P": 11.0, "Ta": 24.0, "Zr": 14.0}, "method": "One cell of this glass, which learned potentials quenched from the melt and DFT then relaxed. One cell's values scatter about the glass's. So fast a quench leaves more disorder than a real glass has, and the composition may really crystallise or unmix. VASP then calculated the cells in r²SCAN at one k-point, without spin. A cell counts as relaxed if no force is over 0.15 eV/Å. For the moduli, our DFT code relaxed the atoms of this cell further, to a tolerance of 0.01 eV/Å, in r²SCAN at one k-point, at VASP's volume and with spin treated as in VASP. No atom moved by more than 0.02 Å. Our DFT code then relaxed the atoms again under each of six strains, at ±1%. A cell gives no moduli if an atom then moves by over 0.15 Å. One k-point is coarse for a metal, so a finer mesh could move the moduli either way. The moduli are Voigt's averages, an upper bound. Neighbours are counted within the mean of their solid-angle shells (but within 0.4 Å of the sum of their covalent radii for a pair of B or P with B, Si, P or Ge), and their means are over the atoms. The mean bond length is over all those pairs. The check against measurements used each kind of bond's median instead, and not this mean. The formation energy is from the elements' crystals and molecules, whose runs had their own cutoff and k-meshes, with no correction.", "check_against_measurements": {"summary": "Against measurements on amorphous metals, this method's mean error, and its root-mean-square error in a change, were: density 3% high and 9% (31 cases); Young's modulus 9% low and 17% (58 cases, and 2 with no value). Over amorphous materials of all sorts, they were 1% high and 2% for 50 bond lengths, and 1% high and 13% for 53 coordination numbers. No formation energy or thermal conductivity was compared. Magnetisations were compared almost only for alloys rich in Fe, Co and Ni. The spins start parallel, so a dilute alloy can keep a moment here and really be no ferromagnet, as Co₄₅Y₅₅ did, with 0.12 T. Moduli for which DFT relaxed the atoms under strain, as here, weren't compared with measurements. In those that were, a learned potential proposed how the atoms shift, which relaxes them less fully, and so gives stiffer values. So this record's method is probably further below measured moduli, on average, than that comparison shows.", "properties": {"density": {"bar": "missed, with an error in a change of 9%, against a bar of 5.5% and 80% for predicting no change", "least_change_taken_as_resolved": "10%"}, "Young's modulus": {"bar": "unchecked", "least_change_taken_as_resolved": "22%"}}}, "atoms_in_the_cell": {"Ni": 50, "P": 11, "Ta": 23, "Zr": 14}, "density_g_per_cm3": 10.433, "youngs_modulus_gpa": 112.751, "mean_coordination": 11.653, "mean_bond_length_angstrom": 2.727, "formation_energy_ev_per_atom": -0.399, "bulk_modulus_gpa": 189.018, "shear_modulus_gpa": 40.252, "failures": [], "structure_from_the_learned_potential": {"cubic_cell_side_angstrom": 11.178, "positions_angstrom": {"Ni": [[6.807, 5.728, 7.521], [1.669, 4.891, 8.732], [2.594, 2.329, 9.079], [9.402, 1.393, 7.325], [10.167, 10.625, 8.616], [9.361, 3.106, 9.101], [11.013, 4.967, 6.72], [1.103, 10.96, 1.953], [1.102, 5.655, 11.115], [2.476, 2.049, 6.745], [1.727, 3.88, 2.07], [5.615, 11.032, 2.513], [9.712, 4.934, 4.713], [5.883, 6.306, 9.734], [4.226, 8.481, 5.577], [3.439, 6.01, 10.036], [3.452, 4.483, 3.957], [0.34, 3.493, 10.436], [8.003, 9.776, 3.36], [8.807, 8.945, 5.432], [10.574, 2.731, 5.493], [1.004, 8.071, 1.262], [3.844, 0.503, 10.141], [8.227, 6.525, 9.54], [8.606, 8.039, 1.69], [7.081, 1.851, 8.368], [5.129, 2.531, 9.794], [0.711, 10.727, 4.298], [5.385, 6.952, 0.765], [7.682, 1.048, 3.204], [5.169, 4.613, 0.11], [7.007, 8.207, 8.436], [0.38, 7.118, 7.41], [3.699, 9.629, 8.717], [9.829, 8.236, 8.754], [1.629, 1.014, 10.999], [6.648, 7.889, 6.02], [3.512, 6.941, 3.921], [10.731, 7.062, 5.001], [9.017, 3.557, 0.264], [6.119, 3.436, 6.678], [9.926, 0.133, 2.534], [10.105, 7.27, 11.108], [10.828, 1.363, 9.846], [4.96, 9.49, 0.772], [0.434, 0.714, 6.374], [7.35, 4.661, 4.951], [1.015, 5.076, 4.209], [7.044, 8.291, 10.947], [1.656, 8.401, 5.118]], "P": [[4.053, 3.607, 2.023], [3.948, 0.473, 4.029], [2.292, 8.481, 7.253], [1.327, 7.138, 3.385], [8.79, 1.553, 1.304], [4.196, 8.082, 10.362], [10.921, 3.446, 3.437], [5.451, 9.591, 7.306], [8.424, 9.508, 9.825], [3.911, 3.502, 5.909], [7.27, 1.483, 6.148]], "Ta": [[7.158, 4.159, 9.521], [2.702, 10.63, 5.898], [4.284, 4.371, 8.303], [4.613, 7.262, 7.876], [10.355, 5.452, 9.269], [0.361, 2.858, 7.865], [9.419, 0.358, 4.971], [7.593, 10.417, 1.086], [10.919, 9.387, 6.554], [5.884, 5.196, 2.717], [2.807, 3.692, 10.953], [7.908, 10.404, 7.416], [8.18, 6.765, 3.83], [8.66, 3.769, 6.84], [8.464, 0.912, 10.052], [5.273, 5.8, 5.441], [2.963, 9.5, 3.152], [8.406, 3.679, 2.875], [2.574, 9.8, 0.222], [5.995, 10.541, 9.765], [0.048, 2.077, 1.335], [7.788, 5.818, 0.796], [8.963, 6.812, 6.808]], "Zr": [[10.527, 8.929, 3.201], [3.082, 6.347, 1.517], [1.567, 11.076, 8.681], [6.336, 2.395, 0.885], [6.147, 10.53, 4.995], [1.885, 2.11, 4.254], [2.387, 5.839, 6.281], [5.638, 2.512, 4.079], [1.41, 7.755, 9.673], [3.496, 1.077, 1.545], [10.662, 10.071, 0.05], [10.652, 5.694, 1.927], [5.778, 8.169, 2.969], [4.741, 1.103, 7.543]]}}, "structure_relaxed_by_dft": {"cubic_cell_side_angstrom": 11.152, "positions_angstrom": {"Ni": [[6.795, 5.734, 7.466], [1.654, 4.953, 8.702], [2.582, 2.287, 9.122], [9.421, 1.384, 7.331], [10.205, 10.601, 8.594], [9.377, 3.071, 9.111], [10.997, 4.95, 6.707], [1.085, 10.961, 1.979], [1.09, 5.652, 11.106], [2.499, 2.02, 6.777], [1.728, 3.846, 2.092], [5.577, 11.044, 2.456], [9.704, 4.884, 4.703], [5.835, 6.305, 9.692], [4.219, 8.497, 5.56], [3.399, 6.028, 10.003], [3.44, 4.478, 3.974], [0.362, 3.504, 10.396], [7.978, 9.683, 3.384], [8.821, 8.913, 5.438], [10.536, 2.692, 5.46], [0.988, 7.95, 1.247], [3.873, 0.44, 10.158], [8.18, 6.504, 9.477], [8.549, 7.969, 1.717], [7.082, 1.838, 8.388], [5.108, 2.554, 9.777], [0.669, 10.748, 4.3], [5.349, 7.037, 0.729], [7.639, 1.04, 3.213], [5.133, 4.68, 0.125], [7.029, 8.174, 8.343], [0.36, 7.091, 7.389], [3.644, 9.621, 8.581], [9.788, 8.22, 8.721], [1.644, 0.979, 11.022], [6.658, 7.905, 5.901], [3.531, 6.957, 3.937], [10.717, 7.023, 4.962], [8.987, 3.528, 0.231], [6.077, 3.428, 6.698], [9.878, 0.119, 2.553], [10.044, 7.188, 11.098], [10.833, 1.362, 9.858], [4.936, 9.505, 0.728], [0.447, 0.711, 6.399], [7.346, 4.651, 4.993], [0.989, 5.012, 4.216], [7.13, 8.226, 10.894], [1.653, 8.388, 5.067]], "P": [[4.062, 3.626, 2.032], [3.936, 0.485, 4.009], [2.247, 8.452, 7.203], [1.33, 7.067, 3.389], [8.74, 1.546, 1.354], [4.141, 8.122, 10.256], [10.9, 3.401, 3.411], [5.483, 9.576, 7.285], [8.408, 9.528, 9.76], [3.888, 3.515, 5.937], [7.233, 1.478, 6.142]], "Ta": [[7.143, 4.174, 9.449], [2.72, 10.63, 5.908], [4.247, 4.392, 8.292], [4.615, 7.254, 7.836], [10.303, 5.438, 9.217], [0.387, 2.863, 7.845], [9.405, 0.36, 4.965], [7.572, 10.358, 1.104], [10.921, 9.365, 6.53], [5.886, 5.219, 2.703], [2.818, 3.711, 10.942], [7.923, 10.389, 7.39], [8.152, 6.728, 3.837], [8.654, 3.744, 6.868], [8.455, 0.885, 10.076], [5.289, 5.822, 5.401], [2.934, 9.529, 3.122], [8.371, 3.686, 2.874], [2.535, 9.716, 0.251], [5.995, 10.438, 9.731], [11.144, 2.07, 1.312], [7.753, 5.738, 0.751], [8.946, 6.775, 6.76]], "Zr": [[10.523, 8.878, 3.184], [3.09, 6.285, 1.573], [1.56, 11.056, 8.698], [6.344, 2.487, 0.879], [6.116, 10.525, 4.962], [1.917, 2.134, 4.286], [2.365, 5.847, 6.247], [5.594, 2.543, 4.079], [1.344, 7.724, 9.624], [3.518, 1.111, 1.509], [10.632, 9.998, 0.048], [10.628, 5.658, 1.947], [5.731, 8.179, 2.953], [4.767, 1.084, 7.544]]}}, "run_times": ["melt and quench on the learned potential PET-MAD-S 1.6, 6 runs (98 to 102 atoms): 5,474 to 6,147 s each on 4 vCPUs (AMD EPYC).", "tight r²SCAN relaxation in our DFT code, 6 runs (98 to 102 atoms): 39 to 151 s each on 16 vCPUs (AMD EPYC, Intel Xeon).", "r²SCAN relaxations in our DFT code at a strain of each sign, 30 runs (98 to 102 atoms): 71 to 264 s each on 16 vCPUs (AMD EPYC, Intel Xeon)."]}